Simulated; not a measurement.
{"formula": "Y2AcIn3Te6", "space_group": "C2/m", "property": "electric field gradients and quadrupole couplings", "method": {"name": "r²SCAN+rVV10", "program": "dft", "known_error": "In our tests on 74 crystals, 83 quadrupole couplings of various elements lay typically 10% from the measured ones, and within 25% four times in five, though small ones can be far off."}, "notes": ["The gradients are for atoms at rest. Vzz is the tensor's principal value of largest size. A coupling is the size of eQVzz/h, for the isotope's tabulated quadrupole moment Q (Stone, IAEA, INDC(NDS)-0833, 2021). A site's number counts its element's sites in the structure's order.", "Spin–orbit coupling is left out, which can move the gradients at and beside In and Te. In our tests it moved some heavy elements' by next to nothing, and Bi's in Bi₂Se₃ by over half.", "We haven't compared a gradient at Ac with measurement, so the known error doesn't cover it."], "caution": "Some of these results are doubtful; see the notes after them.", "values": {"sites": {"Y": {"Vzz_1e21_V_per_m2": -0.77, "asymmetry": 0.85}, "In1": {"Vzz_1e21_V_per_m2": -3.53, "asymmetry": 0.06, "Vzz_axis": "towards a neighbouring Te", "isotope": "115In", "quadrupole_coupling_size_MHz": 66.0, "highest_NQR_line_MHz": 11.0}, "In2": {"Vzz_1e21_V_per_m2": 1.9, "asymmetry": 0.5, "Vzz_axis": "at 87° to its shortest bond (to Te)", "isotope": "115In", "quadrupole_coupling_size_MHz": 35.5, "highest_NQR_line_MHz": 5.8}, "Ac": {"Vzz_1e21_V_per_m2": 4.3, "asymmetry": 0.87}, "Te1": {"Vzz_1e21_V_per_m2": 3.72, "asymmetry": 0.67}, "Te2": {"Vzz_1e21_V_per_m2": 4.31, "asymmetry": 0.53}}}, "structure": {"cell": {"a": 7.82, "b": 13.492, "c": 8.409, "beta": 107.95}, "sites": [["Y", "4g", 0, 0.1673, 0], ["In", "2c", 0, 0, 0.5], ["In", "4h", 0, 0.3384, 0.5], ["Ac", "2b", 0, 0.5, 0], ["Te", "4i", 0.2205, 0, 0.2216], ["Te", "8j", 0.2472, 0.1765, 0.7714]], "relaxed_in": "r²SCAN+rVV10", "starting_structure": "a calculated one from the Alexandria database"}, "ground_state": {"method": "r²SCAN+rVV10", "program": "dft", "energy_above_hull_meV_per_atom": 58, "magnetic_order": "none"}, "notes_on_the_results": {"notes": ["By Löwdin's projections, In1's p orbital along the axis of Vzz holds 0.40 electrons, and the two across it 0.34 each on average; In2's p orbital along the axis of Vzz holds 0.34 electrons, and the two across it 0.38 each on average. These counts move charge from anions to cations, so they compare only between sites with like neighbours, and to about 0.03 electron. In our tests an imbalance of under 0.2 electron followed the gradient poorly.", "Where the asymmetry is near 1, Vzz's sign and axis say little.", "The remaining notes are on the crystal's structure and ground state.", "In r²SCAN+rVV10, a gap as narrow as this crystal's is often half the real one, or less."]}, "run_times": {"this_property": ["r²SCAN+rVV10 single point with electric field gradients (12 atoms, 100 k-points): 24 s on 16 vCPUs (Intel Xeon).", "r²SCAN+rVV10 single point (12 atoms, 100 k-points): 27 s on 16 vCPUs (Intel Xeon).", "Together these used 14 vCPU-minutes."]}}